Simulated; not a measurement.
{"formula": "HfTi2Te4", "space_group": "C2/m", "property": "magnetocrystalline anisotropy and orbital moments", "method": {"name": "r²SCAN with spin–orbit coupling, in the projected form, by second variation, summed by tetrahedra", "program": "dft", "known_error": "On 20 ferromagnetic metals in our tests, given their measured structures and orders, it had the measured easy direction for 16 and the anisotropy constant within a factor of two for 10, but another order can reverse its sign. r²SCAN has no unique form for spins that can tilt. On 60 random magnets with small cells, in the DFT code but with smearing, older PAW data and coarser k-meshes, the spin–orbit part in its multicollinear form, which we trust less, differed from the projected form's by a median of 21%, and had the other sign for 6. In the projected form, second variation came within 10% of self-consistent runs for 56 of the 58 of those that had both."}, "notes": ["With so heavy an element, second variation can be a third off a self-consistent result.", "The anisotropy is for 0 K, and includes the dipolar energy. We haven't tested the orbital moments against measurements.", "An element's sites are numbered as they come in the structure.", "The remaining notes are on the crystal's structure and ground state.", "r²SCAN+rVV10 can give a metal moments that are too large, or that the real one lacks, and can choose the wrong order."], "caution": "The crystal's structure or ground state is in some doubt; see the notes after the results.", "structure": {"cell": {"a": 14.564, "b": 3.927, "c": 7.14, "beta": 119.22}, "sites": [["Hf", "2a", 0, 0, 0], ["Ti", "4i", 0.2459, 0, 0.1984], ["Te", "4i", 0.1119, 0, 0.7647], ["Te", "4i", 0.363, 0, 0.6891]], "relaxed_in": "r²SCAN+rVV10", "starting_structure": "a calculated one from the Alexandria database"}, "values": {"anisotropy_constant_MJ_per_m3": 0.19, "anisotropy_energy_meV_per_magnetic_atom": 0.1, "easy_axis": "[−0.09 0 1]", "hard_axis": "[0.79 0 1]", "direction_is_clear_of_the_k_point_error": true, "spin_magnetisation_T": 0.11, "orbital_moments_μB": {"spins along [−0.09 0 1]": {"Hf": -0.024, "Ti": -0.01, "Te1": 0.003, "Te2": 0.003}, "spins along b": {"Hf": -0.028, "Ti": -0.03, "Te1": 0.006, "Te2": 0.002}}}, "ground_state": {"method": "r²SCAN+rVV10", "program": "dft", "energy_above_hull_meV_per_atom": 27, "magnetic_order": "ferromagnetic", "kind_of_order_is_decided_in_this_method": false}, "notes_on_the_results": {"notes": ["Spin–orbit coupling is added to the collinear state by second variation. In r²SCAN the spin moments within atomic spheres are Hf −0.11, Ti 0.81, Te1 −0.03 μB.", "The easiest direction is [−0.09 0 1]. Spins along b cost 0.103 meV per magnetic atom more, and along [0.79 0 1], the hardest, 0.259. The barrier between the first two is K = 0.185 MJ/m³, to within about 0.016 from the k-points and how they are summed.", "In meV per magnetic atom, the energy along b less that along [−0.09 0 1] is made of +0.098 from spin–orbit coupling in second variation with smearing, +0.006 from removing the smearing and +0.000 from the dipolar fields between the atoms (without a sample's shape). Half the change in each element's spin–orbit energy is Hf +0.166, Ti −0.022, Te −0.023. That splits what two elements cause together equally between them, and would add up to the first part if second order were exact.", "Orbital moments are means over a site's atoms, projected on orthogonalised (Löwdin) atomic orbitals, in second variation, and positive where parallel to the atom's spin.", "The anisotropy field 2|K|/M would be 4.1 T and the hardness 4.21, but no field, magnetic hardness or energy product is given as a value where μ₀M is under 0.2 T.", "The dipolar part is summed over the spin density of the run without spin–orbit coupling. It leaves out each atom's field on itself, taking an atom to be all the points that lie nearest to it.", "In its projected form, r²SCAN sees the spin density only along the direction that is being tested, so a tilt of the spins away from that direction has no exchange field.", "The finest k-mesh has 1,920 points. The directions' energies are summed on it by tetrahedra, which have no smearing but converge more slowly with the k-mesh. The density, the spin and orbital moments and the elements' shares have a Gaussian smearing of 0.1 eV. The PAW data and the cutoff, of 396 eV, are the defaults of the DFT code.", "The remaining notes are on the crystal's structure and ground state.", "The magnetic order is undecided, since the lowest states are too close to rank with confidence."]}, "run_times": {"this_property": ["r²SCAN single point (7 atoms, 240 k-points, spin-polarised): 9 s on 8 vCPUs (Intel Xeon).", "NumPy and SciPy, dipolar sum over the spin density: 1 s on 8 vCPUs (Intel Xeon).", "r²SCAN single point with force-theorem magnetic anisotropy, continued from the converged state (7 atoms, 240 k-points, 1,920-point k-mesh for the non-self-consistent bands, spin-polarised): 71 s on 8 vCPUs (Intel Xeon).", "Together these used 11 vCPU-minutes."]}}